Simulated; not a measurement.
{"material": "amorphous Si₀.₈Ta₀.₂O₂.₁ on GaN", "family": "amorphous insulators on GaN and silicon carbide", "design": {"channel": "GaN", "host": "Si", "guest": "Ta", "share": 0.2, "nitrogen": 0}, "what": "one cell of amorphous Si₀.₈Ta₀.₂O₂.₁", "formula": "Ta8O84Si32", "method": "Quenched from the melt with the learned potential PET-MAD, which also gave the vibrations, and relaxed with its cell in r²SCAN (our DFT code). The gap with vibrations is from one snapshot, so its difference from the gap at rest is noisy. A gap is at Γ. It passes over one filled level for every 20 anions, and up to as many empty ones that are spread over fewer than ten atoms. The optical permittivity is from r²SCAN in VASP.", "check_against_measurements": {"summary": "Barriers for holes were compared with 18 photoemission values from three groups, mostly of simple oxides on GaN. A change of insulator within one group's values was 0.63 eV off, against 1.03 eV for predicting no change, but among the metal oxides alone it was hardly better than predicting no change. Barriers for electrons failed the same check (1.6 eV off, no better than no change), and oxynitrides, the interface's own dipole and the other properties are unchecked.", "properties": {"barrier for holes": {"bar": "missed, with an error in a change of 0.63 eV, where 0.5 was allowed and predicting no change gives 1.03", "least_change_taken_as_resolved": "0.65 eV"}}, "failed": {"barrier for electrons": "an error in a change of 1.63 eV, against a bar of 0.50 and 1.60 for predicting no change"}}, "known_limit": "Against 12 measured cases on GaN and SiC, ten of this method's conduction edges were within about 0.8 eV, as often high as low. MgO's was about 3 eV too low, and that of an oxide of Al and Ti 1.5 eV too high. So a change in the barrier for electrons between insulators was no better than predicting none.", "caveats": ["By our own rule, a cell is partly crystallised if its cations' strongest Bragg peak is over half a perfect crystal's. Glassy ones have 0.15 to 0.4 of it, and some lie between.", "The hybrid's gaps of these glasses can miss those of real films by about 2 eV either way. Silica's is 9.9 eV against a measured 8.9 (Afanas'ev and Stesmans, 2000), and MgO's barriers on GaN are 2.3 eV for holes and 0.1 for electrons, against a measured 1.2 and 2.8 (Supardan and colleagues, 2019)."], "quench_ps": 13.8, "partly_crystallised": false, "density_g_cm3": 3.299, "optical_permittivity_zz": 2.487, "gap_ev": {"r2scan": 5.294, "hse06": 6.486, "dielectric_dependent_pbe0": 8.831, "dielectric_dependent_pbe0_with_vibrations": 8.425}, "cations": {"Si": {"anions_around": 4.0, "median_bond_angstrom": 1.619}, "Ta": {"anions_around": 5.0, "median_bond_angstrom": 1.926}}, "largest_force_left_ev_angstrom": 0.033, "structure_from_learned_potential": {"lattice_angstrom": [[12.294, 0.0, 0.0], [0.0, 12.294, 0.0], [0.0, 0.0, 12.294]], "sites_fractional": [["O", 0.655, 0.0941, 0.105], ["O", 0.5605, 0.0187, 0.6792], ["O", 0.2384, 0.0182, 0.1554], ["O", 0.2902, 0.7182, 0.2902], ["O", 0.7976, 0.5404, 0.6279], ["O", 0.9615, 0.025, 0.2672], ["O", 0.0101, 0.6396, 0.6085], ["Ta", 0.9057, 0.3833, 0.6044], ["O", 0.7175, 0.5394, 0.0448], ["O", 0.9308, 0.2717, 0.0572], ["O", 0.3535, 0.4343, 0.9169], ["O", 0.4378, 0.8131, 0.1503], ["O", 0.4559, 0.2393, 0.883], ["O", 0.599, 0.9085, 0.0149], ["Si", 0.2602, 0.7166, 0.951], ["O", 0.3974, 0.4397, 0.121], ["Si", 0.3939, 0.5153, 0.0131], ["Si", 0.328, 0.9321, 0.8679], ["O", 0.9109, 0.2269, 0.2529], ["O", 0.0229, 0.8477, 0.5738], ["O", 0.2421, 0.248, 0.8703], ["Ta", 0.4922, 0.3508, 0.6068], ["Ta", 0.2481, 0.0055, 0.2948], ["Si", 0.6069, 0.5939, 0.0904], ["Si", 0.8744, 0.114, 0.3082], ["O", 0.9831, 0.4547, 0.1938], ["Si", 0.5655, 0.8412, 0.1223], ["O", 0.2728, 0.1477, 0.3511], ["O", 0.6241, 0.7225, 0.113], ["Si", 0.9197, 0.198, 0.949], ["Si", 0.8781, 0.6524, 0.6128], ["Si", 0.4763, 0.4427, 0.2271], ["O", 0.7825, 0.2922, 0.5723], ["O", 0.1417, 0.1382, 0.7081], ["O", 0.7987, 0.6802, 0.9107], ["O", 0.2637, 0.3449, 0.4409], ["Si", 0.8445, 0.7214, 0.3683], ["O", 0.7242, 0.4929, 0.8285], ["O", 0.5698, 0.5329, 0.2018], ["O", 0.312, 0.6179, 0.0211], ["Ta", 0.6652, 0.9544, 0.5872], ["O", 0.1129, 0.6058, 0.2631], ["Si", 0.9908, 0.5843, 0.2197], ["O", 0.9165, 0.8284, 0.3377], ["O", 0.9744, 0.6533, 0.1088], ["O", 0.5315, 0.3272, 0.2554], ["Si", 0.6861, 0.5245, 0.7074], ["O", 0.9952, 0.2638, 0.634], ["O", 0.583, 0.683, 0.515], ["O", 0.4201, 0.7133, 0.6615], ["Si", 0.3283, 0.46, 0.4346], ["Si", 0.0293, 0.7639, 0.0619], ["O", 0.9596, 0.4394, 0.4864], ["Si", 0.5655, 0.2458, 0.3533], ["Si", 0.9471, 0.9341, 0.6378], ["O", 0.7552, 0.9113, 0.8748], ["O", 0.2422, 0.5584, 0.4316], ["O", 0.2057, 0.7342, 0.6278], ["O", 0.9528, 0.8199, 0.9712], ["Si", 0.0081, 0.9028, 0.278], ["O", 0.1276, 0.182, 0.4934], ["O", 0.4406, 0.9969, 0.873], ["Si", 0.0912, 0.7356, 0.5638], ["Si", 0.7844, 0.5525, 0.9325], ["O", 0.3661, 0.9122, 0.3273], ["O", 0.6312, 0.1128, 0.8716], ["O", 0.7154, 0.7333, 0.3421], ["O", 0.8993, 0.4894, 0.9434], ["Si", 0.1279, 0.2739, 0.949], ["Si", 0.5509, 0.7145, 0.64], ["O", 0.4997, 0.7444, 0.338], ["O", 0.3494, 0.1294, 0.7262], ["O", 0.8398, 0.096, 0.9649], ["O", 0.541, 0.2262, 0.6785], ["O", 0.8163, 0.9314, 0.608], ["Ta", 0.6959, 0.0271, 0.9702], ["O", 0.0776, 0.3825, 0.8955], ["O", 0.3131, 0.8752, 0.7485], ["Si", 0.7572, 0.1989, 0.4836], ["O", 0.3789, 0.3596, 0.72], ["Ta", 0.8611, 0.8105, 0.8485], ["O", 0.605, 0.9224, 0.2217], ["O", 0.2314, 0.0251, 0.8738], ["Ta", 0.019, 0.3088, 0.1806], ["O", 0.8961, 0.619, 0.304], ["O", 0.5532, 0.123, 0.3011], ["O", 0.6861, 0.0985, 0.5287], ["O", 0.9562, 0.9074, 0.7661], ["O", 0.615, 0.432, 0.6458], ["Si", 0.9522, 0.4042, 0.858], ["O", 0.6068, 0.6263, 0.7192], ["O", 0.1433, 0.2902, 0.0779], ["Si", 0.1942, 0.2432, 0.3975], ["O", 0.8696, 0.1456, 0.4364], ["O", 0.1201, 0.7245, 0.4358], ["Si", 0.1945, 0.6526, 0.3547], ["O", 0.0495, 0.1697, 0.9231], ["O", 0.0406, 0.8482, 0.1626], ["O", 0.4069, 0.4654, 0.5381], ["O", 0.9522, 0.4544, 0.738], ["O", 0.9892, 0.0514, 0.5997], ["O", 0.3173, 0.8362, 0.9577], ["O", 0.8853, 0.2875, 0.8566], ["O", 0.2697, 0.6807, 0.8231], ["Si", 0.6062, 0.7618, 0.4112], ["Si", 0.3036, 0.7486, 0.7137], ["O", 0.7583, 0.0603, 0.2813], ["Si", 0.3676, 0.3256, 0.8461], ["Si", 0.0636, 0.1579, 0.605], ["O", 0.4005, 0.4767, 0.3268], ["Si", 0.3969, 0.7948, 0.2752], ["O", 0.6934, 0.2589, 0.3839], ["O", 0.5007, 0.278, 0.4655], ["O", 0.8463, 0.7291, 0.7128], ["O", 0.5142, 0.5683, 0.9979], ["O", 0.1398, 0.7324, 0.9996], ["O", 0.8437, 0.7034, 0.4979], ["Ta", 0.4981, 0.1151, 0.7817], ["Si", 0.6387, 0.0507, 0.2294], ["O", 0.1169, 0.2834, 0.2986], ["O", 0.6145, 0.8254, 0.6638], ["Si", 0.2378, 0.1264, 0.7915], ["O", 0.1226, 0.9266, 0.3411], ["O", 0.6196, 0.8871, 0.4563]]}, "structure_after_r2scan": {"lattice_angstrom": [[12.225, -0.255, 0.297], [-0.255, 12.186, -0.045], [0.297, -0.045, 12.48]], "sites_fractional": [["O", 0.673, 0.0897, 0.1174], ["O", 0.599, 0.0331, 0.7069], ["O", 0.2591, 0.9898, 0.1308], ["O", 0.2916, 0.7057, 0.2942], ["O", 0.7996, 0.5405, 0.6313], ["O", 0.9656, 0.0266, 0.2766], ["O", 0.0044, 0.6435, 0.6106], ["Ta", 0.9163, 0.3877, 0.597], ["O", 0.7141, 0.5312, 0.0345], ["O", 0.9301, 0.2795, 0.0467], ["O", 0.3532, 0.4327, 0.9389], ["O", 0.4451, 0.7897, 0.1577], ["O", 0.4615, 0.2487, 0.89], ["O", 0.588, 0.9127, 0.0222], ["Si", 0.2569, 0.7157, 0.9565], ["O", 0.3938, 0.4524, 0.1415], ["Si", 0.391, 0.521, 0.0299], ["Si", 0.3241, 0.9344, 0.8666], ["O", 0.8948, 0.2159, 0.2328], ["O", 0.032, 0.8528, 0.5796], ["O", 0.2466, 0.2505, 0.8719], ["Ta", 0.4835, 0.3497, 0.6079], ["Ta", 0.2536, 0.9923, 0.269], ["Si", 0.6131, 0.5958, 0.0893], ["Si", 0.8726, 0.1115, 0.3097], ["O", 0.9785, 0.4518, 0.1978], ["Si", 0.5694, 0.8359, 0.1261], ["O", 0.2631, 0.1414, 0.3121], ["O", 0.6408, 0.726, 0.1089], ["Si", 0.9214, 0.1996, 0.9428], ["Si", 0.8734, 0.6584, 0.6116], ["Si", 0.4811, 0.4497, 0.2375], ["O", 0.7867, 0.2983, 0.5716], ["O", 0.1566, 0.1553, 0.7], ["O", 0.787, 0.672, 0.8942], ["O", 0.2687, 0.3378, 0.3959], ["Si", 0.8377, 0.717, 0.3707], ["O", 0.7122, 0.4803, 0.8203], ["O", 0.5801, 0.5362, 0.2024], ["O", 0.3082, 0.6211, 0.0273], ["Ta", 0.6731, 0.9596, 0.5936], ["O", 0.1013, 0.6115, 0.2713], ["Si", 0.9824, 0.5825, 0.2257], ["O", 0.9153, 0.8225, 0.3339], ["O", 0.966, 0.651, 0.1174], ["O", 0.5293, 0.3308, 0.263], ["Si", 0.6809, 0.5236, 0.7038], ["O", 0.0104, 0.2721, 0.6152], ["O", 0.5806, 0.6819, 0.523], ["O", 0.4166, 0.7015, 0.6703], ["Si", 0.3234, 0.4543, 0.4306], ["Si", 0.0185, 0.7605, 0.0586], ["O", 0.967, 0.4509, 0.48], ["Si", 0.5652, 0.2479, 0.356], ["Si", 0.9523, 0.9387, 0.6404], ["O", 0.7499, 0.9085, 0.8837], ["O", 0.2301, 0.5439, 0.4272], ["O", 0.2034, 0.7314, 0.6384], ["O", 0.9485, 0.8021, 0.9613], ["Si", 0.0033, 0.9014, 0.2683], ["O", 0.1453, 0.1753, 0.4838], ["O", 0.4374, 0.0044, 0.8737], ["Si", 0.095, 0.7383, 0.5707], ["Si", 0.777, 0.5431, 0.9185], ["O", 0.3669, 0.9084, 0.32], ["O", 0.6281, 0.1257, 0.8955], ["O", 0.7102, 0.7316, 0.3481], ["O", 0.8948, 0.4891, 0.9265], ["Si", 0.1288, 0.2805, 0.945], ["Si", 0.5485, 0.7137, 0.6471], ["O", 0.4948, 0.7459, 0.3542], ["O", 0.3614, 0.1327, 0.7309], ["O", 0.8426, 0.0934, 0.96], ["O", 0.5411, 0.2331, 0.6797], ["O", 0.8233, 0.937, 0.6055], ["Ta", 0.6938, 0.0292, 0.9766], ["O", 0.0822, 0.3872, 0.8888], ["O", 0.3179, 0.8719, 0.7509], ["Si", 0.7575, 0.2073, 0.4812], ["O", 0.3861, 0.3705, 0.7359], ["Ta", 0.8545, 0.8101, 0.8467], ["O", 0.6029, 0.9168, 0.2266], ["O", 0.2257, 0.0243, 0.8642], ["Ta", 0.0113, 0.3066, 0.1741], ["O", 0.8826, 0.6097, 0.3095], ["O", 0.5557, 0.1233, 0.3034], ["O", 0.687, 0.1013, 0.5256], ["O", 0.9522, 0.9153, 0.7675], ["O", 0.6058, 0.442, 0.6313], ["Si", 0.9586, 0.4046, 0.8477], ["O", 0.6103, 0.6303, 0.7221], ["O", 0.1411, 0.2969, 0.0721], ["Si", 0.1907, 0.2333, 0.3726], ["O", 0.873, 0.1607, 0.4307], ["O", 0.1301, 0.7251, 0.4457], ["Si", 0.1892, 0.6451, 0.3599], ["O", 0.0519, 0.1721, 0.9186], ["O", 0.0183, 0.8595, 0.1457], ["O", 0.376, 0.4421, 0.5449], ["O", 0.9638, 0.4545, 0.7296], ["O", 0.9993, 0.0577, 0.6036], ["O", 0.314, 0.8389, 0.9566], ["O", 0.8925, 0.2836, 0.8476], ["O", 0.2624, 0.6766, 0.8307], ["Si", 0.6027, 0.7638, 0.4211], ["Si", 0.3007, 0.7431, 0.7212], ["O", 0.7563, 0.047, 0.2983], ["Si", 0.3724, 0.3318, 0.8582], ["Si", 0.0792, 0.1646, 0.5985], ["O", 0.4202, 0.4933, 0.3449], ["Si", 0.3994, 0.7858, 0.2822], ["O", 0.6933, 0.2657, 0.3862], ["O", 0.4967, 0.273, 0.4687], ["O", 0.8394, 0.7408, 0.7061], ["O", 0.5128, 0.5764, 0.0083], ["O", 0.1352, 0.7294, 0.0069], ["O", 0.8412, 0.705, 0.4986], ["Ta", 0.5082, 0.1254, 0.7931], ["Si", 0.6426, 0.0456, 0.2384], ["O", 0.0977, 0.2685, 0.292], ["O", 0.6034, 0.8328, 0.6686], ["Si", 0.2423, 0.1304, 0.7874], ["O", 0.1241, 0.9119, 0.3163], ["O", 0.6225, 0.8892, 0.4656]]}, "run_times": ["r²SCAN and HSE06 on the channel's crystal in our DFT code (4 atoms): 11 s on 16 vCPUs (Intel Xeon).", "melt, quench and vibrations of the glass with PET-MAD, 6 runs (124 atoms): 1,035 to 2,204 s each on 4 vCPUs (AMD EPYC, Intel Xeon).", "r²SCAN relaxation of the glass in our DFT code, 6 runs (124 atoms): 179 to 843 s each on 16 vCPUs (AMD EPYC).", "levels of the glass in our DFT code, once with HSE06 and twice with dielectric-dependent PBE0, 6 runs (124 atoms): 319 to 1,192 s each on 16 vCPUs (AMD EPYC, Intel Xeon).", "melt and quench of the insulator on the channel with PET-MAD, 10 runs (301 atoms): 680 to 3,142 s each on 16 vCPUs (AMD EPYC, Intel Xeon).", "r²SCAN relaxation of the stack in our DFT code, 10 runs (391 atoms): 357 to 990 s each on 16 vCPUs (AMD EPYC, Intel Xeon)."]}